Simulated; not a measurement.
{"material": "amorphous SiO₂/largely crystalline HfO₂ with an oxide layer of 75% Ce and 25% Sr", "family": "dipole layers between amorphous silica and largely crystalline hafnia", "design": {"dopant": "Sr", "codopant": "Ce", "share": 75}, "added_cations_1e14_per_cm2": {"Ce": 5.44, "Sr": 1.81}, "method": "Learned potentials made this structure. NEP89 quenched the two films, and PET-MAD relaxed them, and then, with every mass set to 25 u, melted the middle of the stack at 5000 K, held it at 3200 K for 4.5 ps, cooled it to 1400 K in 9 ps and then to 100 K, and relaxed it. r²SCAN at 500 eV (PAW, Γ point, dipole correction) then relaxed it for up to 12 steps, towards 0.12 eV/Å. Atoms tagged 0 stayed where the potentials put them, and those tagged 2 moved as one body. The undoped stacks' and crystalline oxides' values were calculated beforehand in the DFT code, with the same PAW files. A threshold shift is the vacuum step of a blank, which is the same stack with a layer of HfO₂, less this stack's.", "check_against_measurements": "This method missed its check: for six elements, differences between mean shifts were 0.32 V off, where 0.25 was allowed and predicting no change gives 0.44. That supports a large change's direction, and not its size. The other quantities are unchecked. No measured shift was compared for Ce. Measured with Sr alone, in other stacks: the most negative of five caps of unknown dose (Kirsch et al., Applied Physics Letters, 2008), whose shifts were 0.25 to 0.6 V in size (Sivasubramani et al., VLSI Symposium 2007).", "limits": "There is no silicon channel, gate metal or fixed charge, and the layer was put at the interface by hand. The potentials have no explicit long-range electrostatics. PET-MAD's energies favour large dipoles more than r²SCAN's do, so it probably exaggerates differences between layers. The slab's free faces can set its gap. The melt's height is fixed by an assumed volume for each oxide, which the added thickness mostly repeats.", "note": "This is one small glass. Its step scatters from glass to glass by 0.6 to 1.2 V, depending on the layer, so only the mean of many is a prediction. A state's shares are as the DFT code divides it among the atoms, and another division would give other shares.", "zero_of_the_shifts": "The blank only adds HfO₂ to HfO₂, which should shift nothing, yet its vacuum step lies 0.26 ± 0.05 V from that of the stack with no layer, for an unknown cause. So the zero of these shifts is unsure by about that much, and those from the blank were mostly more negative than the measured ones.", "threshold_shift_of_all_cells_V": {"mean": -0.599, "standard_error": 0.063, "cells": 122, "mean_from_the_stack_with_no_layer": -0.347}, "r2SCAN": {"vacuum_step_hafnia_less_silica_eV": -0.641, "slab_gap_eV": 1.098, "highest_filled_state_shares": {"O": 0.96, "Si": 0.0, "Hf": 0.04, "Sr": 0.0, "Ce": 0.0}, "lowest_empty_state_shares": {"O": 0.04, "Si": 0.0, "Hf": 0.0, "Sr": 0.0, "Ce": 0.96}, "threshold_shift_V": -0.981, "largest_force_left_eV_per_angstrom": 0.104, "dopants": {"Ce": {"effective_coordination_number": 5.29, "oxygen_bond_angstrom": 2.235, "share_of_its_oxygens_on_Si": 0.46, "share_of_its_oxygens_on_Hf": 0.58}, "Sr": {"effective_coordination_number": 6.0, "oxygen_bond_angstrom": 2.527, "share_of_its_oxygens_on_Si": 0.15, "share_of_its_oxygens_on_Hf": 0.85}}, "Si_O_Si_bridges": 41, "oxygens_on_one_Si": 14, "O_O_bonds": 0}, "structure_from_the_learned_potentials": {"cell_angstrom": [10.5, 10.5, 29.0], "elements": "O Si O Si O O O Si Si Si Si O O O O O O O Si O O O O O O O O Si Si O O O Si Si Si Si O O O O O Si O Si Si O O Si O O O Si Si Si O O Si O O O O O O O O O O Si Si O O Si O O O O Hf O Hf O Hf O O O O O O O Hf O O O O Hf O Hf Hf Hf Hf Hf O O O O O O O O Hf Hf O O O O O O O O Hf Hf O O Hf O Hf O O Hf O Hf O Hf O O Hf O Hf O Hf Hf O Hf O O O O O O O O O O Sr O Ce O Ce Ce O Ce Sr O Ce Ce O O", "tags": "1110001101110111100011001101110100101100111100011110000000010000010000011221121111111212211212212211222212111121112221121222222221121121221211221111111111111111111111", "positions_angstrom": [[10.164, 3.107, 10.804], [3.461, 3.148, 14.389], [7.047, 2.645, 9.868], [8.991, 2.382, 6.222], [5.299, 9.043, 7.121], [9.316, 6.219, 5.136], [9.413, 6.904, 13.234], [9.779, 2.151, 12.126], [4.609, 7.704, 7.704], [4.675, 6.861, 13.198], [4.262, 2.686, 11.56], [2.37, 7.653, 10.204], [9.418, 9.768, 7.483], [1.833, 10.338, 10.087], [7.072, 5.321, 9.582], [5.557, 5.674, 13.843], [3.991, 5.502, 9.387], [3.86, 3.095, 8.009], [1.38, 1.75, 6.581], [6.755, 5.609, 5.128], [3.758, 9.442, 11.564], [4.787, 7.836, 9.339], [10.026, 8.776, 5.135], [5.055, 3.831, 5.869], [5.213, 3.887, 11.015], [8.757, 0.708, 9.65], [8.08, 2.36, 7.576], [3.791, 6.862, 10.223], [0.369, 4.508, 10.297], [8.099, 9.388, 11.495], [10.437, 7.407, 7.334], [8.198, 1.968, 12.525], [5.292, 5.45, 5.802], [2.692, 6.386, 6.153], [2.686, 0.965, 9.312], [8.342, 5.941, 8.762], [3.35, 7.19, 14.082], [9.742, 5.414, 9.476], [0.071, 2.704, 6.494], [8.96, 0.892, 5.517], [1.752, 4.195, 9.44], [2.249, 9.097, 11.037], [0.781, 5.373, 11.621], [9.333, 10.129, 10.725], [9.948, 10.167, 5.985], [8.339, 5.241, 7.321], [8.464, 3.611, 5.303], [7.633, 1.521, 8.872], [10.215, 0.604, 11.716], [1.26, 8.75, 12.256], [7.537, 3.383, 14.896], [4.161, 2.634, 6.487], [5.199, 0.071, 7.636], [8.218, 5.172, 5.702], [0.951, 0.298, 5.983], [2.693, 2.35, 5.815], [10.4, 7.28, 5.703], [2.547, 5.174, 7.246], [3.906, 0.121, 8.614], [10.071, 8.946, 9.803], [8.208, 7.57, 8.602], [5.4, 6.366, 7.169], [3.919, 6.022, 5.119], [6.625, 0.3, 8.344], [1.715, 1.569, 8.144], [3.324, 2.006, 10.4], [4.995, 1.237, 6.51], [9.597, 8.398, 8.333], [3.162, 4.442, 8.574], [3.12, 7.67, 7.047], [1.366, 6.71, 5.301], [6.794, 4.087, 10.628], [1.199, 7.64, 18.64], [1.944, 9.712, 23.877], [1.946, 6.214, 23.881], [3.276, 3.047, 19.368], [7.515, 7.071, 17.255], [1.943, 2.712, 23.878], [6.521, 10.108, 17.128], [6.562, 8.502, 18.446], [4.36, 1.158, 19.715], [0.364, 5.903, 20.238], [2.243, 2.255, 14.955], [0.519, 0.551, 17.864], [1.246, 4.399, 17.528], [4.35, 4.465, 21.868], [3.7, 8.493, 18.183], [9.599, 4.47, 21.867], [3.095, 7.963, 23.453], [3.211, 5.686, 19.145], [9.811, 2.708, 16.22], [9.603, 7.962, 21.868], [8.45, 6.399, 18.917], [3.092, 0.963, 23.45], [6.87, 0.965, 22.064], [10.12, 1.121, 19.547], [0.509, 9.712, 22.348], [5.76, 6.214, 22.352], [8.04, 2.314, 16.923], [4.98, 8.049, 19.592], [9.596, 0.969, 21.865], [1.624, 4.465, 22.063], [9.636, 9.716, 23.816], [9.634, 2.717, 23.818], [5.773, 6.251, 20.235], [9.637, 6.214, 23.823], [6.898, 1.073, 15.725], [0.063, 9.618, 20.071], [9.972, 7.617, 19.512], [1.662, 4.416, 19.43], [6.874, 4.466, 22.062], [9.368, 9.667, 14.652], [6.71, 3.706, 17.565], [4.998, 2.687, 14.63], [4.346, 0.964, 21.868], [7.197, 6.214, 23.881], [4.387, 9.715, 23.825], [9.327, 8.244, 17.5], [0.964, 3.595, 15.69], [8.341, 0.965, 23.449], [2.656, 0.253, 19.632], [4.387, 6.212, 23.821], [8.346, 7.963, 23.452], [1.629, 7.964, 22.062], [3.092, 4.462, 23.452], [7.193, 2.716, 23.879], [6.877, 7.963, 22.064], [5.756, 2.715, 22.351], [7.195, 9.713, 23.878], [6.668, 1.758, 13.803], [5.822, 7.963, 12.782], [5.757, 9.713, 22.352], [8.676, 2.262, 18.901], [5.385, 9.844, 20.302], [0.507, 2.715, 22.348], [4.055, 6.44, 11.737], [8.344, 4.465, 23.451], [1.621, 0.964, 22.061], [10.04, 9.789, 16.489], [0.509, 6.215, 22.352], [5.775, 2.718, 20.247], [1.914, 9.449, 18.364], [4.352, 7.97, 21.87], [4.383, 2.714, 23.82], [1.395, 9.088, 16.416], [0.563, 5.315, 14.744], [6.918, 8.574, 15.861], [7.645, 4.488, 11.947], [3.324, 4.49, 15.339], [8.368, 0.238, 17.527], [5.168, 0.775, 17.953], [0.553, 2.763, 20.193], [8.254, 4.309, 19.921], [10.338, 3.012, 13.401], [5.843, 4.695, 15.693], [6.567, 10.28, 13.481], [4.931, 4.474, 19.251], [7.939, 8.428, 13.838], [5.291, 1.552, 12.135], [1.247, 6.792, 13.099], [2.661, 6.678, 16.689], [7.842, 5.996, 15.556], [8.877, 4.778, 13.709], [5.805, 9.843, 11.537], [3.325, 3.278, 12.749], [5.595, 6.146, 17.316]]}, "structure_after_r2SCAN": {"cell_angstrom": [10.5, 10.5, 29.0], "elements": "O Si O Si O O O Si Si Si Si O O O O O O O Si O O O O O O O O Si Si O O O Si Si Si Si O O O O O Si O Si Si O O Si O O O Si Si Si O O Si O O O O O O O O O O Si Si O O Si O O O O Hf O Hf O Hf O O O O O O O Hf O O O O Hf O Hf Hf Hf Hf Hf O O O O O O O O Hf Hf O O O O O O O O Hf Hf O O Hf O Hf O O Hf O Hf O Hf O O Hf O Hf O Hf Hf O Hf O O O O O O O O O O Sr O Ce O Ce Ce O Ce Sr O Ce Ce O O", "tags": "1110001101110111100011001101110100101100111100011110000000010000010000011221121111111212211212212211222212111121112221121222222221121121221211221111111111111111111111", "positions_angstrom": [[10.194, 3.052, 10.72], [3.589, 2.912, 14.336], [7.071, 2.636, 9.848], [8.991, 2.382, 6.222], [5.299, 9.043, 7.121], [9.316, 6.219, 5.136], [9.527, 6.727, 13.19], [9.882, 2.055, 12.02], [4.609, 7.704, 7.704], [4.714, 6.753, 13.121], [4.324, 2.599, 11.492], [2.358, 7.627, 10.094], [9.418, 9.768, 7.483], [1.835, 10.301, 10.048], [7.076, 5.323, 9.588], [5.617, 5.574, 13.732], [4.028, 5.493, 9.356], [3.86, 3.095, 8.009], [1.38, 1.75, 6.581], [6.755, 5.609, 5.128], [3.752, 9.366, 11.498], [4.798, 7.824, 9.346], [10.026, 8.776, 5.135], [5.055, 3.831, 5.869], [5.229, 3.847, 10.983], [8.742, 0.662, 9.648], [8.08, 2.36, 7.576], [3.769, 6.836, 10.193], [0.376, 4.488, 10.276], [8.162, 9.276, 11.419], [10.437, 7.407, 7.334], [8.308, 1.868, 12.412], [5.292, 5.45, 5.802], [2.692, 6.386, 6.153], [2.676, 0.946, 9.298], [8.342, 5.941, 8.762], [3.443, 7.099, 14.066], [9.746, 5.407, 9.473], [0.071, 2.704, 6.494], [8.96, 0.892, 5.517], [1.762, 4.199, 9.429], [2.239, 9.04, 10.972], [0.791, 5.291, 11.625], [9.37, 10.075, 10.681], [9.948, 10.167, 5.985], [8.339, 5.241, 7.321], [8.464, 3.611, 5.303], [7.645, 1.509, 8.864], [10.309, 0.513, 11.632], [1.276, 8.661, 12.196], [7.616, 3.188, 14.732], [4.161, 2.634, 6.487], [5.199, 0.071, 7.636], [8.218, 5.172, 5.702], [0.951, 0.298, 5.983], [2.693, 2.35, 5.815], [10.4, 7.28, 5.703], [2.547, 5.174, 7.246], [3.906, 0.121, 8.614], [10.13, 8.911, 9.776], [8.208, 7.57, 8.602], [5.4, 6.366, 7.169], [3.919, 6.022, 5.119], [6.625, 0.3, 8.344], [1.715, 1.569, 8.144], [3.316, 1.986, 10.368], [4.995, 1.237, 6.51], [9.597, 8.398, 8.333], [3.162, 4.442, 8.574], [3.12, 7.67, 7.047], [1.366, 6.71, 5.301], [6.814, 4.067, 10.614], [1.504, 7.406, 18.376], [2.319, 9.418, 23.64], [2.32, 5.92, 23.645], [3.606, 2.79, 19.185], [7.798, 6.812, 17.086], [2.317, 2.418, 23.641], [6.761, 9.83, 16.914], [6.868, 8.242, 18.241], [4.665, 0.868, 19.504], [0.71, 5.652, 20.012], [2.373, 2.03, 14.912], [0.753, 0.314, 17.588], [1.512, 4.18, 17.411], [4.724, 4.171, 21.631], [3.998, 8.288, 17.947], [9.973, 4.176, 21.63], [3.469, 7.669, 23.216], [3.538, 5.462, 19.006], [9.899, 2.732, 16.044], [9.977, 7.668, 21.631], [8.791, 6.109, 18.676], [3.466, 0.669, 23.213], [7.244, 0.671, 21.828], [10.447, 0.853, 19.334], [0.883, 9.418, 22.111], [6.134, 5.92, 22.115], [8.214, 2.074, 16.769], [5.26, 7.745, 19.361], [9.97, 0.675, 21.628], [1.999, 4.171, 21.826], [10.01, 9.422, 23.579], [10.008, 2.423, 23.581], [6.158, 5.983, 20.003], [10.012, 5.92, 23.587], [7.133, 0.821, 15.505], [0.401, 9.341, 19.806], [10.306, 7.345, 19.285], [2.012, 4.16, 19.288], [7.248, 4.172, 21.825], [9.536, 9.424, 14.427], [6.931, 3.476, 17.42], [5.114, 2.427, 14.544], [4.72, 0.67, 21.631], [7.571, 5.92, 23.644], [4.761, 9.421, 23.589], [9.584, 7.978, 17.248], [1.141, 3.449, 15.593], [8.715, 0.671, 23.213], [2.906, 0.074, 19.336], [4.761, 5.918, 23.584], [8.72, 7.669, 23.215], [2.003, 7.67, 21.825], [3.466, 4.168, 23.215], [7.567, 2.422, 23.642], [7.251, 7.669, 21.827], [6.13, 2.421, 22.115], [7.57, 9.419, 23.641], [6.774, 1.586, 13.674], [5.843, 7.83, 12.596], [6.132, 9.419, 22.116], [8.978, 1.963, 18.686], [5.666, 9.54, 20.06], [0.881, 2.421, 22.112], [3.944, 6.385, 11.712], [8.718, 4.171, 23.214], [1.995, 0.67, 21.824], [10.268, 9.532, 16.25], [0.883, 5.921, 22.115], [6.114, 2.397, 20.018], [2.19, 9.235, 18.086], [4.726, 7.676, 21.634], [4.757, 2.42, 23.583], [1.613, 8.819, 16.146], [0.735, 5.182, 14.661], [7.094, 8.287, 15.636], [7.682, 4.413, 11.925], [3.494, 4.273, 15.247], [8.597, -0.022, 17.273], [5.472, 0.549, 17.73], [0.882, 2.494, 19.958], [8.63, 4.036, 19.698], [10.51, 2.849, 13.296], [5.985, 4.503, 15.548], [6.59, 10.111, 13.292], [5.263, 4.19, 19.106], [8.023, 8.258, 13.632], [5.377, 1.435, 11.964], [1.309, 6.734, 13.12], [2.938, 6.442, 16.559], [8.036, 5.709, 15.394], [9.048, 4.571, 13.647], [5.801, 9.717, 11.4], [3.411, 3.117, 12.721], [5.83, 5.931, 17.155]]}, "run_times": ["melt and quench of 2 cells with the learned potential PET-MAD, 64 runs (166 atoms): 2,033 to 5,588 s each on 4 vCPUs (AMD EPYC, Intel Xeon).", "r²SCAN relaxation, 128 runs (166 atoms): 487 to 14,001 s each on 16 vCPUs (AMD EPYC, Intel Xeon).", "HSE06 single point, 4 runs (166 atoms): 531 to 1,068 s each on 16 vCPUs (AMD EPYC, Intel Xeon)."]}